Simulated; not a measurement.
{"formula": "CsTi3O(PO4)(P2O7)2", "space_group": "Cm", "property": "Bader charges", "method": {"name": "r²SCAN, with Bader's analysis of the density", "program": "our DFT code", "known_error": "In our tests on over 100 crystals, our DFT code's and VASP's mean charges of an element differed by 0.01 e in the median, and by about 0.3 e at most, in perchlorates, where our DFT code's match a calculation with all the electrons."}, "notes": ["Sites are numbered by element in the order of the structure's list, and are given only where an element's atoms differ by 0.05 e or more.", "A Bader charge is not an oxidation state: in a salt it's usually smaller, and in an alloy it also counts how the atoms share the space.", "Our own script averages the atoms' charges, and gives any maximum of the density on a bond between two like atoms of a non-metal or metalloid to those atoms.", "The remaining notes are on the crystal's structure and ground state.", "In a wide-gap oxide of Ti, V, Nb, Ta, Mo or W, the gap in r²SCAN is typically 0 to 15% below the measured edge of absorption, by our tests."], "structure": {"cell": {"a": 9.378, "b": 14.194, "c": 6.338, "beta": 105.8}, "sites": [["Cs", "2a", -0.0006, 0, 0.002], ["Ti", "2a", 0.3319, 0, 0.6798], ["Ti", "4b", 0.2309, 0.3769, 0.3431], ["P", "2a", 0.4283, 0, 0.221], ["P", "4b", 0.0975, 0.185, 0.5246], ["P", "4b", 0.1338, 0.3537, 0.794], ["O", "2a", 0.3251, 0, 0.3718], ["O", "2a", 0.3287, 0, 0.9845], ["O", "2a", 0.7829, 0, 0.3394], ["O", "4b", 0.024, 0.4109, 0.2623], ["O", "4b", 0.0965, 0.2454, 0.7384], ["O", "4b", 0.1717, 0.2408, 0.3825], ["O", "4b", 0.1792, 0.0954, 0.6191], ["O", "4b", 0.2177, 0.3558, 0.0341], ["O", "4b", 0.2345, 0.3878, 0.6584], ["O", "4b", 0.4374, 0.3374, 0.4119], ["O", "4b", 0.4864, 0.0955, 0.7432]], "relaxed_in": "r²SCAN", "starting_structure": "a calculated one from the Materials Project"}, "values": {"mean_charges_e": {"Cs": 0.94, "Ti": 2.46, "P": 3.9, "O": -1.47}, "charges_of_unlike_sites_e": {"O1": -1.46, "O2": -1.46, "O3": -1.06, "O4": -1.45, "O5": -1.6, "O6": -1.5, "O7": -1.47, "O8": -1.48, "O9": -1.49, "O10": -1.48, "O11": -1.47}, "mean_basin_volumes_Å3": {"Cs": 38.0, "Ti": 6.8, "P": 2.8, "O": 16.1}}, "ground_state": {"method": "r²SCAN", "program": "our DFT code", "energy_above_hull_meV_per_atom": 0, "magnetic_order": "none"}, "notes_on_the_results": {"notes": ["The basins leave out 7% of the cell, where the density is under 0.001 electrons per bohr³."]}, "run_times": {"this_property": ["Our DFT code, r²SCAN single point with Bader charges (28 atoms, 96 k-points): 35 s on 16 vCPUs (AMD EPYC)."]}}